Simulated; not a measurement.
{"formula": "Hf2ZrZn6", "space_group": "P6/mmm", "property": "electric field gradients and quadrupole couplings", "method": {"name": "r²SCAN", "program": "dft", "known_error": "In our tests on 74 crystals, 83 quadrupole couplings of various elements lay typically 10% from the measured ones, and within 25% four times in five, though small ones can be far off."}, "notes": ["The gradients are for atoms at rest. Vzz is the tensor's principal value of largest size. A coupling is the size of eQVzz/h, for the isotope's tabulated quadrupole moment Q (Stone, IAEA, INDC(NDS)-0833, 2021).", "Spin–orbit coupling is left out, which can move the gradients at and beside Hf. In our tests it moved some heavy elements' by next to nothing, and Bi's in Bi₂Se₃ by over half."], "caution": "Some of these results are doubtful; see the notes after them.", "structure": {"cell": {"a": 7.395, "c": 3.167}, "sites": [["Hf", "2c", "1/3", "2/3", 0], ["Zr", "1a", 0, 0, 0], ["Zn", "6k", 0.3341, 0, 0.5]], "relaxed_in": "r²SCAN", "starting_structure": "a calculated one from the Alexandria database"}, "values": {"sites": {"Hf": {"Vzz_1e21_V_per_m2": -29.9, "asymmetry": 0.0, "isotope": "177Hf", "quadrupole_coupling_size_MHz": 2437, "highest_NQR_line_MHz": 522}, "Zr": {"Vzz_1e21_V_per_m2": -12.0, "asymmetry": 0.0, "isotope": "91Zr", "quadrupole_coupling_size_MHz": 50.9, "highest_NQR_line_MHz": 15.3}, "Zn": {"Vzz_1e21_V_per_m2": 5.3, "asymmetry": 0.06, "Vzz_axis": "along c", "isotope": "67Zn", "quadrupole_coupling_size_MHz": 15.6, "highest_NQR_line_MHz": 4.69}}}, "ground_state": {"method": "r²SCAN", "program": "dft", "energy_above_hull_meV_per_atom": 14, "magnetic_order": "none"}, "notes_on_the_results": {"notes": ["At Hf and Zr, a coarser mesh of k-points may change the gradient by up to a quarter, or by 0.04 × 10²¹ V/m² where it is small."]}, "run_times": {"this_property": ["r²SCAN single point with electric field gradients (9 atoms, 3,146 k-points): 16 s on 16 vCPUs (AMD EPYC).", "r²SCAN single point with electric field gradients (9 atoms, 1,620 k-points): 33 s on 4 vCPUs (AMD EPYC).", "Together these used 6.5 vCPU-minutes."]}}